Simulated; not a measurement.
{"formula": "Rb2SrCeS4", "space_group": "P2/m", "property": "Bader charges", "method": {"name": "r²SCAN+rVV10, with Bader's analysis of the density", "program": "our DFT code", "known_error": "In our tests on over 100 crystals, our DFT code's and VASP's mean charges of an element differed by 0.01 e in the median, and by about 0.3 e at most, in perchlorates, where our DFT code's match a calculation with all the electrons."}, "notes": ["A Bader charge is not an oxidation state: in a salt it's usually smaller, and in an alloy it also counts how the atoms share the space.", "Our own script averages the atoms' charges, and gives any maximum of the density on a bond between two like atoms of a non-metal or metalloid to those atoms.", "The remaining notes are on the crystal's structure and ground state.", "r²SCAN leaves the 4f electron of trivalent Ce at the Fermi level, which can make an insulator a metal. A partly filled 4f shell has several states in r²SCAN, and a calculation can end in one that is up to 0.1 eV per atom above the lowest.", "The gap in r²SCAN+rVV10 is typically 20 to 30% too narrow, by our tests."], "caution": "The crystal's structure or ground state is in some doubt; see the notes after the results.", "structure": {"cell": {"a": 7.33, "b": 4.239, "c": 7.951, "beta": 107.76}, "sites": [["Rb", "1a", 0, 0, 0], ["Rb", "1e", 0.5, 0.5, 0], ["Sr", "1f", 0, 0.5, 0.5], ["Ce", "1g", 0.5, 0, 0.5], ["S", "2m", 0.26, 0, 0.699], ["S", "2n", 0.287, 0.5, 0.3043]], "relaxed_in": "r²SCAN+rVV10", "starting_structure": "a calculated one from the Alexandria database"}, "values": {"mean_charges_e": {"Rb": 0.8, "Sr": 1.52, "Ce": 1.98, "S": -1.27}, "mean_basin_volumes_Å3": {"Rb": 28.5, "Sr": 18.8, "Ce": 19.1, "S": 35.1}}, "ground_state": {"method": "r²SCAN+rVV10", "program": "our DFT code", "energy_above_hull_meV_per_atom": 8, "magnetic_order": "none"}, "notes_on_the_results": {"notes": ["The remaining notes are on the crystal's structure and ground state.", "Its Ce comes out tetravalent, with no moment, which is doubtful in a compound without N, O, F or Cl: in our tests Ce was trivalent in all 30 such compounds that had a gap and a measured structure, though most of their formulas ask for that. So the real crystal, if it exists, may have moments on Ce, and then a narrower gap or none, whatever the method's usual error."]}, "run_times": {"this_property": ["Our DFT code, r²SCAN+rVV10 single point with Bader charges (8 atoms, 168 k-points): 62 s on 4 vCPUs (Intel Xeon)."]}}